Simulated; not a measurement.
{"molecule": "GeMeBr2", "what": "The cross section and rate for the ionisation of dibromo(methyl)germanium by electrons, with its polarisability, in the gas", "formula": "CH3Br2Ge", "ligands": {"Me": "methyl"}, "about": "Each species is calculated as one molecule in vacuum, in its lowest form found. Molecules are chosen to fill series, and some have never been made.", "series": ["The ions of MMeBr2, in the gas", "The ions of GeBr2X, in the gas", "The ions of GeMeX2, in the gas", "The ions of GeMeₙBr2, in the gas", "The ions of GeMe₃₋ₙBrₙ, in the gas", "The ions of GeMeBrₙ, in the gas"], "method": {"structure": "The lowest form found of the neutral, a doublet, from starts that the learned potential OrbMol-v2 proposed. It was relaxed in ωB97X-D3(BJ), in PySCF.", "cross_section": "The binary-encounter-Bethe (BEB) model of Kim and Rudd (Phys. Rev. A 50, 3954), a formula with no fitted constant, on the binding and kinetic energies of Hartree–Fock orbitals from PySCF 2.15.1. Those are in def2-TZVP. The level with the largest share (93%) of the orbital that ωB97X-D3(BJ)'s ion lacks is moved to ωB97M-V's vertical ionisation energy, as is any that lies above that, and the others keep Hartree–Fock's energies, which are often too deep. The rates depend strongly on those levels, so they're rougher than the peak. It's the total over all the ions that a collision gives, but leaves out excitation followed by autoionisation. Orbitals of like energies are listed together. Atoms beyond Ne have that basis uncontracted, and SBKJC core potentials, after Huo and Kim (Chem. Phys. Lett. 319, 576). Ionisation from those cores is left out.", "on_G₀W₀'s_levels": "The same sum, on ωB97X-D3(BJ)'s orbitals in that basis, with their binding energies from PySCF's G₀W₀ (density-fitted, by analytic continuation), and with no level moved. Each estimates a band of the photoelectron spectrum, without spin–orbit coupling, though beyond about 20 eV a real band often breaks up into satellites. Levels that DFT puts deeper than 40 eV only keep DFT's energies, and are marked so. A level's make-up is Löwdin's, in the free atoms' orbitals. Each spin has levels of its own, which only roughly stand for the ion's multiplets.", "dipole_and_polarisability": "ωB97M-V without its VV10 term, in PySCF, with all electrons in x2c-TZVPPall and diffuse functions. The polarisability is the electronic part alone, from the dipole in small static fields."}, "checks_against_measurements": ["On 13 measured peak cross sections of main-group molecules (etchants, CO2 and halides of Si, Ga, Ge and Sn), BEB on Hartree–Fock's levels is off by a mean of 1.54 Å² (20.6%), and it misses the limits that were set beforehand (20% in values, 50% in their differences, and 85% of those with the right sign). Its mean signed error is -9.8%, and its largest is 3.71 Å². Its differences between related molecules are 38% off, and 10 of the 11 that are clearly not zero have the right sign. On those 13, BEB on G₀W₀'s levels is off by 22.7%, and misses the limits too. On 7 more (alcohols, oxides of nitrogen and C2H2), which are too few to judge, the two are off by 12.5% and 20.6%, or 16.1% and 19.5% with a rough value for SiMe4.", "The rates, and the cross sections away from the peak, aren't checked.", "On 240 measured photoelectron bands up to 20 eV, of 50 small closed-shell molecules with no metal (matched in order), G₀W₀ is off by a mean of 0.24 eV (1.6%) and at most 1.0 eV, which passes the limit of 3% that was set beforehand. On 58 measured first bands of closed shells, many with heavy atoms, G₀W₀ is off by a mean of 0.15 eV (1.3%) and at most 0.5 eV, which passes the limit of 3% that was set beforehand. Radicals' aren't checked.", "On 16 measured polarisabilities (of hydrides, halides, three metallocenes and OsO4), ωB97M-V is off by a mean of 0.31 Å³ (3.6%), which passes the limit of 6% that was set beforehand, as do its trends. It had no case like this one, so this counts as unchecked."], "vertical_ionisation_energy_eV": {"ωB97M-V": 8.52, "PBE0-D3(BJ)": 8.47, "r²SCAN-D4": 8.47, "B2GP-PLYP-D3(BJ)": 8.43, "CCSD(T)": 8.47}, "Hartree–Fock_orbitals_[binding_eV,kinetic_eV,electrons]": [[9.4, 18.9, 1, "moved to the ionisation energy"], [11.2, 19.0, 4], [11.5, 18.8, 2], [11.8, 16.5, 1], [12.4, 15.9, 1], [12.9, 18.1, 2], [13.3, 18.1, 1], [13.5, 20.3, 1], [16.2, 25.2, 4], [17.6, 15.5, 1], [18.9, 14.7, 1], [26.4, 31.2, 2], [27.8, 13.3, 2], [28.5, 12.5, 2], [306.2, 435.9, 2]], "BEB_cross_section_Å²": {"10 eV": 0.197, "12 eV": 0.737, "15 eV": 2.86, "20 eV": 6.38, "30 eV": 10.8, "50 eV": 13.8, "70 eV": 14.0, "100 eV": 13.1, "200 eV": 9.82, "500 eV": 5.5, "1000 eV": 3.27}, "its_peak": {"eV": 62, "Å²": 14.0}, "BEB_rate_coefficient_for_Maxwellian_electrons_m³_per_s": {"kT = 2 eV": {"value": 4.8e-16, "with_the_methods'_highest_and_lowest_ionisation_energies": [4.8e-16, 5e-16]}, "kT = 3 eV": {"value": 3.7e-15, "with_the_methods'_highest_and_lowest_ionisation_energies": [3.7e-15, 3.8e-15]}, "kT = 5 eV": {"value": 2.3e-14, "with_the_methods'_highest_and_lowest_ionisation_energies": [2.3e-14, 2.3e-14]}, "kT = 10 eV": {"value": 1.1e-13, "with_the_methods'_highest_and_lowest_ionisation_energies": [1.1e-13, 1.1e-13]}}, "on_G₀W₀'s_levels": {"G₀W₀_levels_[binding_eV,kinetic_eV,electrons,make-up]": [[8.7, 19.6, 1, "36% Ge 4p, 35% Br 4p"], [10.6, 19.2, 4, "94% Br 4p"], [10.9, 19.1, 2, "92% Br 4p"], [11.3, 16.5, 1, "87% Br 4p"], [11.7, 16.2, 1, "78% Br 4p"], [12.3, 18.7, 2, "61% Br 4p"], [12.6, 18.5, 1, "75% Br 4p"], [12.6, 20.4, 1, "41% Br 4p, 31% C 2p"], [15.2, 25.3, 4, "57% C 2p, 34% H 1s"], [16.5, 15.7, 1, "37% Ge 4s, 28% Br 4p"], [17.1, 15.3, 1, "42% Ge 4s, 24% Br 4p"], [23.2, 31.9, 2, "49% C 2s, 34% H 1s"], [23.9, 13.6, 2, "89% Br 4s"], [24.4, 12.4, 2, "78% Br 4s"], [280.2, 435.5, 2, "99% C 1s", "DFT's"]], "BEB_cross_section_Å²": {"10 eV": 0.158, "12 eV": 1.03, "15 eV": 3.52, "20 eV": 7.46, "30 eV": 12.3, "50 eV": 15.3, "70 eV": 15.4, "100 eV": 14.4, "200 eV": 10.7, "500 eV": 5.94, "1000 eV": 3.52}, "its_peak": {"eV": 60, "Å²": 15.6}, "BEB_rate_coefficient_for_Maxwellian_electrons_m³_per_s": {"kT = 2 eV": 5.8e-16, "kT = 3 eV": 4.5e-15, "kT = 5 eV": 2.7e-14, "kT = 10 eV": 1.3e-13}, "agreement": "Its first level, at 8.71 eV, is 2% above ωB97M-V's vertical ionisation energy without its spin–orbit shift. Its peak is 11% above that on Hartree–Fock's levels, and its rate at kT = 3 eV is 21% above theirs."}, "in_ωB97M-V": {"dipole_moment_D": 2.57, "mean_polarisability_Å³": 13.7}, "atoms_in_ωB97X-D3(BJ)_Å": "Ge 0.000 0.000 0.000; C 1.365 1.300 -0.526; H 1.161 2.256 -0.045; H 2.350 0.932 -0.238; H 1.311 1.408 -1.611; Br -2.043 0.812 -0.695; Br 0.405 -1.960 -1.145", "run_times": ["ωB97X-D3(BJ) relaxations of a neutral species, with its vibrations, and its single points in four functionals and with spin–orbit coupling, and its ions at that structure, its Hartree–Fock orbitals and its dipole in small fields, in PySCF (7 atoms): 920 s on 4 vCPUs (Intel Xeon).", "ωB97X-D3(BJ) single points of a neutral and its cation, with the neutral's Hartree–Fock orbitals and G0W0 levels, in PySCF (7 atoms): 129 s on 4 vCPUs (Intel Xeon)."]}